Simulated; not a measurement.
{"formula": "Nb3WTe7Se", "space_group": "R3m", "property": "electric field gradients and quadrupole couplings", "method": {"name": "r²SCAN+rVV10", "program": "dft", "known_error": "In our tests on 74 crystals, none a known magnet or with a U, 83 quadrupole couplings lay typically 10% from the measured ones, but small ones can be far off, and in four salts with nearly degenerate d orbitals Fe's Mössbauer splittings were mostly 1.6 to 3 times too large."}, "notes": ["The gradients are for atoms at rest. Vzz is the tensor's principal value of largest size. A coupling is the size of eQVzz/h, for the isotope's tabulated quadrupole moment Q (Stone, IAEA, INDC(NDS)-0833, 2021). A site's number counts its element's sites in the structure's order.", "Spin–orbit coupling is left out, which can move the gradients at and beside W and Te. In our tests it moved some heavy elements' by next to nothing, and Bi's in Bi₂Se₃ by over half.", "We haven't compared a gradient at W with measurement, so the known error doesn't cover it.", "The gradients are those of the magnetic state, whose order, uneven filling of the orbitals or slight distortion can give a site a gradient or an asymmetry that the structure's symmetry forbids. Where it makes a site's atoms differ, the largest is given. An NQR line leaves out the hyperfine field of that order, which would split it.", "The remaining notes are on the crystal's structure and ground state.", "r²SCAN+rVV10 can give a metal moments that are too large, or that the real one lacks, and can choose the wrong order."], "caution": "The crystal's structure or ground state is in some doubt; see the notes after the results.", "structure": {"cell": {"a": 3.623, "c": 83.566}, "sites": [["Nb", "3a", 0, 0, 0], ["Nb", "3a", 0, 0, 0.2486], ["Nb", "3a", 0, 0, 0.4974], ["W", "3a", 0, 0, 0.7457], ["Te", "3a", 0, 0, 0.1418], ["Te", "3a", 0, 0, 0.1861], ["Te", "3a", 0, 0, 0.4337], ["Te", "3a", 0, 0, 0.6445], ["Te", "3a", 0, 0, 0.6888], ["Te", "3a", 0, 0, 0.893], ["Te", "3a", 0, 0, 0.9374], ["Se", "3a", 0, 0, 0.3939]], "relaxed_in": "r²SCAN+rVV10", "starting_structure": "a calculated one, made by putting other elements into a structure from the Materials Project or the Crystallography Open Database and relaxing it with the learned potential PET-OMat"}, "values": {"sites": {"Nb1": {"Vzz_1e21_V_per_m2": -7.51, "asymmetry": 0.0, "Vzz_axis": "along c", "isotope": "93Nb", "quadrupole_coupling_size_MHz": 58.1, "highest_NQR_line_MHz": 9.69}, "Nb2": {"Vzz_1e21_V_per_m2": -7.36, "asymmetry": 0.0, "Vzz_axis": "along c", "isotope": "93Nb", "quadrupole_coupling_size_MHz": 57.0, "highest_NQR_line_MHz": 9.5}, "Nb3": {"Vzz_1e21_V_per_m2": -7.21, "asymmetry": 0.0, "Vzz_axis": "along c", "isotope": "93Nb", "quadrupole_coupling_size_MHz": 55.8, "highest_NQR_line_MHz": 9.3}, "W": {"Vzz_1e21_V_per_m2": -21.0, "asymmetry": 0.0}, "Te1": {"Vzz_1e21_V_per_m2": -12.4, "asymmetry": 0.0}, "Te2": {"Vzz_1e21_V_per_m2": -11.2, "asymmetry": 0.0}, "Te3": {"Vzz_1e21_V_per_m2": -21.3, "asymmetry": 0.0}, "Te4": {"Vzz_1e21_V_per_m2": -11.0, "asymmetry": 0.0}, "Te5": {"Vzz_1e21_V_per_m2": -12.2, "asymmetry": 0.0}, "Te6": {"Vzz_1e21_V_per_m2": -10.8, "asymmetry": 0.0}, "Te7": {"Vzz_1e21_V_per_m2": -11.7, "asymmetry": 0.0}, "Se": {"Vzz_1e21_V_per_m2": -8.55, "asymmetry": 0.0}}}, "ground_state": {"method": "r²SCAN+rVV10", "program": "dft", "energy_above_hull_meV_per_atom": 45, "magnetic_order": "ferrimagnetic", "kind_of_order_is_decided_in_this_method": false}, "notes_on_the_results": {"notes": ["By Löwdin's projections, Nb1's d orbitals hold 4.32 electrons, and dxy + dx²−y² − (dxz + dyz)/2 − dz² is −0.09, with z along the axis of Vzz; Nb2's d orbitals hold 4.32 electrons, and dxy + dx²−y² − (dxz + dyz)/2 − dz² is −0.08, with z along the axis of Vzz; Nb3's d orbitals hold 4.32 electrons, and dxy + dx²−y² − (dxz + dyz)/2 − dz² is −0.07, with z along the axis of Vzz. These counts move charge from anions to cations, so they compare only between sites with like neighbours, and to about 0.03 electron. A positive imbalance makes Vzz more positive, but uneven p orbitals, which aren't counted, often outweigh it.", "At W, Te1, Te2, Te3, Te4, Te5, Te6, Te7 and Se, a coarser mesh of k-points may change the gradient by up to a quarter, or by 0.04 × 10²¹ V/m² where it is small.", "The remaining notes are on the crystal's structure and ground state.", "The magnetic order is undecided, since the lowest states are too close to rank with confidence."]}, "run_times": {"this_property": ["r²SCAN+rVV10 single point with electric field gradients, 2 runs (12 atoms, spin-polarised): 3.4 min (361 k-points) and 3.9 min (784 k-points) on 16 vCPUs (Intel Xeon).", "r²SCAN+rVV10 single point (12 atoms, 512 k-points, spin-polarised): 3.1 min on 16 vCPUs (Intel Xeon).", "Together these used 2.8 vCPU-hours."]}}